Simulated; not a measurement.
{"formula": "Ba2Zn2Al3", "space_group": "C2/m", "property": "orbital make-up of the electronic states", "method": {"name": "r²SCAN, with Löwdin's projections of the states", "program": "our DFT code", "known_error": "In our tests on 61 crystals, our DFT code and VASP agreed within 0.05 eV on a centre and 1 point on a share nine times in ten, but another choice of orbitals often changes a share by 10 to 60% of itself, and typically moves a centre by 0.1 eV, or by 0.3 for an early metal's d and 0.7 for a metal's p."}, "notes": ["Our DFT code projects the states on free atoms' orbitals, made orthogonal by Löwdin's method, and our own script averages over energy, so counts and shares are approximate.", "A shell's centre is the mean energy of the middle 80% of its filled states, over all its element's atoms, and its marks are the means around their 10% and 90% points. Its count includes its share of the bonds, so a formally empty shell has one too.", "In our tests against measurement (in arXiv:1505.05245 and arXiv:2007.11150), r²SCAN put the d states of Zn and Cd 1.6 to 3.2 eV too high.", "Energies are from the Fermi level, and states are counted down to −17 eV. A shell may have gaps between its marks, so its centre is a mean and needn't be a level. Weight in a distant band can pull a mark far out, and the centre too.", "Densities of states are of both spins, and are converged to about 5%, except beside narrow peaks and in dips. Those at the Fermi level are averaged over about 0.1 eV, so beside a steep edge they take in its tail.", "The rest of the states lies in shells that aren't named, such as most elements' outer s, or in no orbital, as between the atoms. Most metals' empty p shells aren't projected on, so their neighbours' counts and shares take in part of that weight.", "The empty d shell of Ba is projected on for the shares, and not for the counts.", "The d shell of Ba is wide enough to take in part of the neighbours' states, so its weight at the Fermi level can be too high.", "These states are calculated without spin–orbit coupling, which would split Ba 5p."], "values": {"filled_shells": {"Ba 5p": {"electrons_per_atom": 6.0, "centre_eV": -13.94, "lower_mark_eV": -14.1, "upper_mark_eV": -13.8}, "Zn 3d": {"electrons_per_atom": 10.0, "centre_eV": -7.51, "lower_mark_eV": -7.7, "upper_mark_eV": -7.3}, "Al 3p": {"electrons_per_atom": 3.0, "centre_eV": -2.37, "lower_mark_eV": -6.6, "upper_mark_eV": -0.4}}, "states_at_the_fermi_level_per_eV_per_atom": 0.59, "mean_states_per_eV_per_atom_in_ranges_from_the_fermi_level": {"−1.5 to 0 eV": 0.56, "−0.3 to 0 eV": 0.56, "0 to 0.3 eV": 0.6, "0 to 1.5 eV": 0.48}, "shares_at_the_fermi_level_percent": {"Ba 5d": 41, "Al 3p": 37, "the rest": 21}, "states_at_the_fermi_level_per_eV_per_atom_of_its_element": {"Ba 5d": 0.86, "Zn 3d": 0.01, "Al 3p": 0.51}}, "structure": {"cell": {"a": 12.742, "b": 4.347, "c": 7.185, "beta": 100.79}, "sites": [["Ba", "4i", 0.3221, 0, 0.2697], ["Zn", "4i", 0.4196, 0, 0.8154], ["Al", "2a", 0, 0, 0], ["Al", "4i", 0.0606, 0, 0.3694]], "relaxed_in": "r²SCAN", "starting_structure": "a calculated one from the Alexandria database"}, "ground_state": {"method": "r²SCAN", "program": "our DFT code", "energy_above_hull_meV_per_atom": 63, "magnetic_order": "none"}, "notes_on_the_results": {"notes": ["Within 1.5 eV of the Fermi level the density of states, per eV and atom and averaged over about 0.1 eV, is highest (0.78) at −1.15 eV. It stays above half of that from −1.73 to +1.08 eV, which reaches beyond those 1.5 eV. Within 1.5 eV of the Fermi level it is lowest (0.21) at the upper end of that range."]}, "run_times": {"this_property": ["Our DFT code, r²SCAN single point with density of states, 2 runs (7 atoms, 405 k-points, 2,560-point k-mesh for the density of states): 24 to 32 s each on 16 vCPUs (AMD EPYC).", "Of these, the runs added for the analysis of the shells (methods run: r²SCAN) used 8.5 vCPU-minutes.", "Of these, the runs added for the analysis of the Fermi level (methods run: r²SCAN) used 6.4 vCPU-minutes.", "A calculation may also rest on runs that weren't added for it."]}}